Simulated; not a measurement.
{"formula": "K3AlF6", "space_group": "I4/m", "property": "relaxed structure and ground state", "method": {"name": "PBE0", "program": "dft", "in_general": "The crystal is relaxed with density functional theory in a plane-wave PAW code, using PBE0, a hybrid functional with a quarter of exact exchange, with spin. DFT starts from a learned potential's guess (PET-MAD or PET-OMat) where that lies near the starting structure, and from the starting structure too where the guess goes far. A few collinear magnetic orders are tried wherever a moment survives, and the relaxation keeps the starting symmetry unless such an order lowers it. All this is at 0 K, for perfectly ordered crystals, without zero-point energy, spin–orbit coupling, a Hubbard U or long-range dispersion forces. Here r²SCAN relaxes each crystal first and searches its magnetic orders. PBE0 then relaxes it again on a coarser k-mesh, and its energy is corrected to the usual mesh by the change that r²SCAN shows between the two. In HSE06, where we tested it, that leaves an error of about 2 meV per atom in an insulator, and up to 20 in a metal. Where both functionals give a crystal no moments and a gap of over 0.15 eV, and r²SCAN shows that the coarser mesh displaces its structure, that is corrected in the same way.", "caveats": ["This is β-K₃AlF₆, which is stable only when hot. The form at room temperature is a far larger superstructure, with other rotations of the AlF₆ octahedra."]}, "values": {"volume_Å3_per_atom": 15.52, "density_g_per_cm3": 2.76, "formation_energy_eV_per_atom": -3.308, "band_gap_eV": 9.46, "least_direct_gap_eV": 9.46, "magnetic_order": "none"}, "structure": {"cell": {"a": 13.404, "c": 8.64}, "sites": [["K", "2a", 0, 0, 0], ["K", "4d", 0, 0.5, 0.25], ["K", "8h", 0.2356, 0.4102, 0], ["K", "16i", 0.1028, 0.2176, 0.229], ["Al", "2b", 0, 0, 0.5], ["Al", "8h", 0.0936, 0.6973, 0], ["F", "4e", 0, 0, 0.2921], ["F", "8h", 0.0322, 0.3554, 0], ["F", "8h", 0.0375, 0.8192, 0], ["F", "8h", 0.1464, 0.575, 0], ["F", "8h", 0.2176, 0.7542, 0], ["F", "8h", 0.3782, 0.5627, 0], ["F", "16i", 0.0947, 0.6987, 0.2111]], "relaxed_in": "PBE0", "starting_structure": "a calculated one from the Materials Project", "before_relaxation": {"space_group": "I4/m", "cell": {"a": 13.239, "c": 8.56}, "sites": [["K", "2a", 0, 0, 0], ["K", "4d", 0, 0.5, 0.25], ["K", "8h", 0.2368, 0.412, 0], ["K", "16i", 0.1064, 0.2148, 0.226], ["Al", "2b", 0, 0, 0.5], ["Al", "8h", 0.0927, 0.6957, 0], ["F", "4e", 0, 0, 0.2902], ["F", "8h", 0.0385, 0.3467, 0], ["F", "8h", 0.0479, 0.8236, 0], ["F", "8h", 0.1353, 0.5682, 0], ["F", "8h", 0.2222, 0.7432, 0], ["F", "8h", 0.3762, 0.5618, 0], ["F", "16i", 0.0942, 0.6976, 0.2126]]}}, "notes_on_the_results": {"notes": ["Relaxed K₃AlF₆: space group I4/m, 50 atoms in the primitive cell, 15.52 Å³ per atom, 2.76 g/cm³", "Neighbours: K1 has 6 F (4 at 2.47 and 2 at 2.52 Å) [KF₆ octahedron]. K2 has 12 F (4 at 2.93, 4 at 2.97 and 4 at 3.09 Å) [distorted KF₁₂ cuboctahedron]. K3 has 7 F at 2.51 to 2.82 Å [distorted KF₇ pentagonal bipyramid]. K4 has 11 F at 2.72 to 3.29 Å. Al1 and Al2 have 6 F at 1.79 to 1.84 Å [AlF₆ octahedron]. F1 and F4 have 1 Al at 1.79 to 1.80 Å and 5 K (1 at 2.51 to 2.52 and 4 at 2.99 to 3.27 Å). F2 has 1 Al at 1.83 Å and 5 K (1 at 2.82, 2 at 2.87 and 2 at 2.93 Å). F3 has 1 Al at 1.80 Å and 5 K (1 at 2.47, 2 at 2.77 and 2 at 3.29 Å). F5 has 1 Al at 1.83 Å and 5 K (1 at 2.59, 2 at 2.75 and 2 at 3.22 Å). F6 has 1 Al at 1.84 Å and 4 K (2 at 2.72, 1 at 2.74 and 1 at 2.80 Å). F7 has 1 Al at 1.82 Å and 5 K (1 at 2.55 and 4 at 2.87 to 3.13 Å). The shortest K–Al distance is 3.48 Å and K–K 3.54 Å.", "Formation energy: −3.308 eV per atom, from bcc K (space group Im-3m), fcc Al (space group Fm-3m) and F₂ molecules.", "Magnetism: no moments.", "r²SCAN had relaxed the crystal to 15.08 Å³ per atom.", "Band gap (PBE0): 9.46 eV, direct, at Γ. On this structure r²SCAN's gap is 7.37 eV, and direct."]}, "run_times": {"this_calculation": ["The learned potential PET-MAD, first guess at the structure, which DFT may not use (50 atoms): 13 s on 4 vCPUs (Intel Xeon).", "r²SCAN single point, 3 runs (50 atoms): from 13 s to 22 s (both of those: 48 k-points) on 16 vCPUs (AMD EPYC), summing to 55 s.", "r²SCAN single point (50 atoms, 2×2×2 k-mesh): 13 s on 4 vCPUs (AMD EPYC).", "r²SCAN relaxation (50 atoms, 3×3×3 k-mesh, 6 steps): 13 s on 16 vCPUs (AMD EPYC).", "PBE0 relaxation (50 atoms, 2×2×2 k-mesh, 5 steps): 2.0 min on 16 vCPUs (Intel Xeon).", "r²SCAN single point with band energies, 2 runs (50 atoms, 3×3×3 k-mesh): 9 s (bands at 3 k-points) and 29 s (bands at 38 k-points) on 16 vCPUs (AMD EPYC).", "PBE0 single point (50 atoms, 3×3×3 k-mesh): 68 s on 32 vCPUs (Intel Xeon).", "Together these used 98 vCPU-minutes."]}}